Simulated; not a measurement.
{"formula": "CaIn4Sn", "space_group": "Cmcm", "property": "optical response and colour of a metal", "method": {"name": "r²SCAN", "program": "dft", "known_error": "In our tests on 21 metals, its reflectance near 633 nm missed the measured one by 4 percentage points in the median, but by 19 to 28 in copper, TiN and AuAl₂, and in an earlier test by 38 in VN."}, "notes": ["The spectrum is that of independent particles, without local fields or spin–orbit coupling. The free electrons' damping isn't calculated, but taken as 0.1 eV. The transitions between bands are smeared by 0.1 eV, and their lifetimes, which would smooth peaks and dips, are left out.", "A reflectance is a flat surface's at normal incidence, and the colour is that of its mirror reflection in daylight. They and ε are means over polarisations. The film is free-standing and has that mean ε, and the sunlight is AM1.5G. The sphere is far smaller than the wavelength, and a value for a range is a mean over photon energy.", "The lowest plasmon is taken as the first energy at which ε₁ rises through zero with an ε₂ under 2, or under 5 if that zero is sharp. The strongest peak of energy loss can lie far higher. Over 8 eV ε₁ often grazes zero, so the plasmon can be many eV wide, and another zero could have counted. Its energy hasn't been tested against measurement.", "The remaining notes are on the crystal's structure and ground state.", "r²SCAN puts grey tin, the reference for Sn, about 0.1 eV per atom too far below white tin, the metal (against the real difference in Mehl et al., arXiv:2010.07168). So a metal's formation energy can be about 0.1 eV too high for each Sn atom, as our fit to measured intermetallics also finds, with a wide scatter. That changes its energy above the hull only where elemental Sn is a competing phase."], "values": {"unscreened_plasma_energy_of_free_electrons_eV": 5.91, "least_unscreened_plasma_energy_over_polarisations_eV": 5.3, "polarisation_of_plasmon_and_onset": "along a", "lowest_plasmon_eV": 11.86, "interband_onset_eV": null, "reflectance_percent": {"450 nm": 80, "550 nm": 82, "633 nm": 83, "650 nm": 83}, "permittivity_at_633_nm": {"ε1": -29, "ε2": 19}, "interband_ε2": {"0.5 eV": 158, "0.75 eV": 116, "1 eV": 79, "1.25 eV": 53, "1.5 eV": 33, "2 eV": 17, "3 eV": 7.3, "5 eV": 2.8}, "plasmonic_quality_−ε1/ε2_at_633_nm": 1.5, "colour_CIELAB": {"L*": 93, "a*": 0, "b*": 2, "C*": 2}, "sunlight_absorbed_by_an_opaque_piece_percent": 17, "daylight_through_a_10_nm_film_percent": 18, "width_of_hyperbolic_range_eV": 0.0, "absorption_of_a_small_sphere_in_water_um2_per_um3": {"400 to 700 nm": 8.6, "700 to 1350 nm": 1.5}, "mean_interband_ε2_from_800_to_2500_nm": 83}, "structure": {"cell": {"a": 6.44, "b": 18.159, "c": 5.405}, "sites": [["Ca", "4c", 0, 0.1227, 0.25], ["In", "8g", 0.2474, 0.4548, 0.25], ["In", "8g", 0.2528, 0.2866, 0.25], ["Sn", "4c", 0, 0.6094, 0.25]], "relaxed_in": "r²SCAN", "starting_structure": "a calculated one from the Alexandria database"}, "ground_state": {"method": "r²SCAN", "program": "dft", "energy_above_hull_meV_per_atom": 64, "magnetic_order": "none"}, "notes_on_the_results": {"notes": ["The free electrons' plasma energy is 5.91 eV (6.3 along a, 5.3 along b and 6.1 along c). The plasmon is given for light polarised along a, where the crystal conducts best. With the transitions between bands, the lowest plasmon lies at 11.86 eV, where that polarisation's ε₁ rises through zero and ε₂, with the free electrons' part, is 0.15.", "For light polarised along a, the ε₂ of the transitions between bands is already over 1 at 0.3 eV, the lowest energy that is looked at, so no onset is given. A clear window, in which it stays under 1 just above the plasmon, is looked for only where the plasmon lies under 5 eV.", "At 633 nm, depending on the polarisation, it reflects 81% along a, 83% along b and 84% along c, a contrast of 3 points.", "The absorption of a small sphere of it in water has no strong, clear peak between 0.5 and 5 eV, but rises to 142 μm² per μm³ by 5 eV. The sphere's plasmon needs ε₁ near −3.5 and a small ε₂."]}, "run_times": {"this_property": ["r²SCAN single point with independent-particle optics (12 atoms, 200 k-points, 100-point k-mesh for the optics, 176 bands, k·p interpolation between the k-points): 2.4 min on 4 vCPUs (Intel Xeon)."]}}